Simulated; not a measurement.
{"formula": "Cs3AuSi4", "space_group": "Pmmn", "property": "lattice thermal conductivity", "of": {"temperature_K": 300}, "method": {"name": "the phonons' Boltzmann equation with three-phonon, four-phonon and isotope scattering, and wave-like tunnelling between branches, on forces from r²SCAN", "program": "The DFT code, phono3py 4.13 and FourPhonon 1.3, with our own scripts for the force constants", "known_error": "In our test of r²SCAN near 300 K on 7 crystals with such strongly damped phonons, it was typically a factor of 1.4 from the measured value, and mostly too low."}, "notes": ["The crystal is taken as perfectly ordered, and any mixing of its elements on one kind of site, as in a solid solution, would usually lower the conductivity, and greatly if their masses differ widely.", "The conductivity is a mean over directions, for the perfect lattice as it is at 0 K, whether or not that survives to this temperature.", "The force constants were fitted to the forces in 86 randomly displaced supercells, with Born charges found by perturbation theory with r²SCAN.", "The strongest bonds set the cubic forces' share, which says little of a loosely held atom.", "The carriers' medians are weighted by the heat that each mode carries, and that of the free path needn't be the product of the other two. These medians follow whichever modes still carry the heat, so more scattering can raise them.", "The carriers' speed along a direction is only its part that way, and the figures that name no direction are of the mean.", "Branches are counted from the lowest at each wavevector.", "The phonons' mesh has 495 wavevectors, and a listed mode's share of the heat is that of all its equivalent wavevectors together. The modes nearest Γ also stand for the longer waves that the mesh misses, so their shares, and those of the lowest frequencies, depend on the mesh. The four-phonon rates are sampled at random, so the lifetime and share of a mode that is scattered mostly that way can be far off.", "Tunnelling between branches is in the conductivity, and is left out of the shares of the heat and of the medians.", "An element's sites are numbered in the order in which the structure lists them.", "Wavevectors q are in the reciprocal axes of the conventional cell.", "The values leave out spin–orbit coupling.", "The remaining notes are on the crystal's structure and ground state.", "In an intermetallic compound, boride, carbide or silicide of a transition metal, the gap in r²SCAN can be too wide as well as too narrow."], "caution": "Some of these results are doubtful; see the notes after them.", "values": {"conductivity_W_per_m_K": 0.54, "conductivity_by_axis_W_per_m_K": {"a": 0.5, "b": 0.35, "c": 0.75}, "isotopically_pure_conductivity_W_per_m_K": 0.54, "conductivity_in_100_nm_grains_W_per_m_K": 0.43, "conductivity_by_axis_within_one_100_nm_grain_W_per_m_K": {"a": 0.41, "b": 0.28, "c": 0.61}, "frequency_below_which_heat_is_carried_in_100_nm_grains_cm-1": {"50%": 30, "90%": 94}, "percent_of_heat_by_the_lowest_three_branches_in_100_nm_grains": 44, "lattice_thermal_diffusivity_mm2_per_s": 0.49, "isochoric_heat_capacity_MJ_per_m3_K": 1.09, "heat_carriers": {"median_free_path_nm": 11, "median_speed_km_per_s": 1.3, "median_lifetime_ps": 7.6, "percent_of_heat_capacity_that_carries_half_the_heat": 0.98}, "heat_carriers_along_the_best_direction": {"median_speed_km_per_s": 1.4, "median_lifetime_ps": 4.9, "percent_of_heat_capacity_that_carries_half_the_heat": 0.88}, "heat_carriers_along_the_worst_direction": {"median_speed_km_per_s": 1.0, "median_lifetime_ps": 22, "percent_of_heat_capacity_that_carries_half_the_heat": 0.17}, "frequency_below_which_heat_is_carried_cm-1": {"50%": 24, "90%": 86}, "percent_of_heat_by_frequency_cm-1": {"0 to 20": 36, "20 to 40": 36, "40 to 60": 11, "60 to 80": 4, "80 to 100": 7, "100 to 120": 2, "over 120": 4}, "percent_of_heat_by_branch": {"1": 15, "2": 17, "3": 22, "4": 6, "5": 5, "6": 3, "7 to 48": 32}, "modes_that_carry_the_most_heat": [{"branch": 3, "at": "q = (0, 0, 1/11)", "equivalent_wavevectors": 2, "frequency_cm-1": 22, "speed_km_per_s": 4.0, "lifetime_ps": 33, "percent_of_heat": 5.9}, {"branch": 3, "at": "q = (1/9, 0, 1/11)", "equivalent_wavevectors": 4, "frequency_cm-1": 24, "speed_km_per_s": 3.5, "lifetime_ps": 15, "percent_of_heat": 3.7}, {"branch": 3, "at": "q = (1/9, 1/5, 0)", "equivalent_wavevectors": 4, "frequency_cm-1": 18, "speed_km_per_s": 2.4, "lifetime_ps": 23, "percent_of_heat": 2.6}, {"branch": 3, "at": "q = (1/9, 0, 0)", "equivalent_wavevectors": 2, "frequency_cm-1": 14, "speed_km_per_s": 2.7, "lifetime_ps": 31, "percent_of_heat": 2.6}, {"branch": 2, "at": "q = (1/9, 1/5, 1/11)", "equivalent_wavevectors": 8, "frequency_cm-1": 17, "speed_km_per_s": 1.8, "lifetime_ps": 21, "percent_of_heat": 2.4}, {"branch": 2, "at": "q = (1/9, 0, 1/11)", "equivalent_wavevectors": 4, "frequency_cm-1": 14, "speed_km_per_s": 2.0, "lifetime_ps": 25, "percent_of_heat": 2.1}, {"branch": 3, "at": "q = (0, 1/5, 0)", "equivalent_wavevectors": 2, "frequency_cm-1": 12, "speed_km_per_s": 2.2, "lifetime_ps": 36, "percent_of_heat": 2.0}, {"branch": 4, "at": "q = (0, 1/5, 1/11)", "equivalent_wavevectors": 4, "frequency_cm-1": 22, "speed_km_per_s": 2.7, "lifetime_ps": 13, "percent_of_heat": 2.0}], "heat_capacity_weighted_anharmonic_linewidth_percent_of_frequency": 4.6, "that_linewidth_without_four_phonon_scattering_percent": 2.7, "cubic_forces_at_classical_thermal_displacements_percent_of_harmonic": 22, "four_phonon_percent_of_heat_carrying_phonons_scattering": 17, "tunnelling_percent_of_conductivity": 12}, "structure": {"origin_choice": 2, "cell": {"a": 7.272, "b": 13.105, "c": 5.953}, "sites": [["Cs", "2a", 0.25, 0.25, 0.0661], ["Cs", "4e", 0.25, 0.0195, 0.6491], ["Au", "2b", 0.25, 0.75, 0.7984], ["Si", "4e", 0.25, 0.6525, 0.1642], ["Si", "4f", 0.5757, 0.25, 0.57]], "relaxed_in": "r²SCAN", "starting_structure": "a calculated one, made by putting other elements into a structure from the Materials Project or the Crystallography Open Database and relaxing it with the learned potential PET-OMat"}, "ground_state": {"method": "r²SCAN", "program": "dft", "energy_above_hull_meV_per_atom": 0, "magnetic_order": "none"}, "notes_on_the_results": {"notes": ["The conductivity would be 24% higher without four-phonon scattering, and unchanged in the relaxation-time approximation.", "Our own correction for the longest sound waves, which phono3py's mesh samples poorly, gives 13% of the conductivity.", "The grains' walls are taken to scatter every phonon. The conductivity in grains includes 0.07 W/(m K) of tunnelling, which was calculated again with the walls' scattering added to the modes' widths. The values by axis within one grain include tunnelling.", "Tunnelling isn't calculated again for the mean values without four-phonon scattering and with one isotope of each element, but is held at 0.07 W/(m K).", "By the fitted force constants, the lowest optical mode at Γ is 22 cm⁻¹, moving the atoms mostly along a, with 50% of its kinetic energy on Au, 35% on Cs (34% on Cs1) and 16% on Si; and the lowest mode of the waves that double the cell, at q = (0, 1/2, 0), is 15 cm⁻¹, moving the atoms mostly along a, with 51% of its kinetic energy on Cs (28% on Cs2 and 23% on Cs1), 34% on Au and 15% on Si. Under 40 cm⁻¹ the fit can be off by tens of cm⁻¹, and can hide a weak instability. A mode can be low because its atoms are heavy, so these shares needn't show which atom is held most loosely.", "At 300 K its phonons are strongly damped. Heat then also shifts their frequencies, which is left out, and can change the value by a third or more.", "A separate calculation of its harmonic spectrum, by frozen waves, found no imaginary mode at its own wavevectors."]}, "run_times": {"this_property": ["Drawing of randomly displaced supercells: 2 s on 4 vCPUs (AMD EPYC).", "r²SCAN single point, 90 runs: from 10 s (48 atoms, 6 k-points) to 58 s (80 atoms, 6 k-points) on 16 vCPUs, summing to 38 min.", "r²SCAN DFPT permittivity and Born charges with their ground state (16 atoms, 48 k-points, 192-point k-mesh for the density and further k-points of its own for the field's response): 2.9 min on 16 vCPUs (Intel Xeon).", "phono3py and FourPhonon, phonon Boltzmann transport with three-phonon scattering and randomly sampled four-phonon processes, after a fit of force constants to given forces (16 atoms, 495 three-phonon q-points): 2.0 min on 16 vCPUs (AMD EPYC).", "Together these used 11 vCPU-hours."]}}